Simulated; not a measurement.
{"subject": "ZnO with I on 2.78% of the O sites (1.2×10²¹ cm⁻³)", "series": ["Dopants on 2.78% of the O sites of ZnO (1.2×10²¹ cm⁻³)", "I on O in ZnO"], "host": {"name": "ZnO", "space_group": "P6_3mc", "conventional_vectors_ang": {"a": [3.235, 0.0, 0.0], "b": [-1.618, 2.802, 0.0], "c": [0.0, 0.0, 5.212]}, "about": "Its lattice was relaxed beforehand in our DFT code, with r²SCAN.", "conduction_edge_at": "Γ", "valence_edge_at": "Γ"}, "cell": {"about": "One neutral dopant in a periodic cell with the undoped lattice, so the dopants form an ordered array, all of them substitutional, with no pairs, clusters or compensating defects. It doesn't show whether so much can be dissolved, or how much of it would be active in a real sample. In particular, one neutral dopant can't form a negative DX centre by taking another's electron.", "formula": "Zn36O35I", "nearest_dopants_apart_ang": 9.7, "vectors_ang": [[9.706, 0.0, 0.0], [4.853, 8.406, 0.0], [0.0, 0.0, 10.423]]}, "structure": {"method": "r²SCAN in VASP 6.6.1 (our patched build), on a k-mesh of 3×3×3, through Γ, with our own optimiser. PBEsol first relaxed 6 starts with no symmetry in a cell of 72 atoms: the dopant on its site, with its neighbours moved out or in, with a bond broken in either of two ways, and shaken. r²SCAN then relaxed the lowest few there, each with the symmetry that it nearly had, and the best once more with no symmetry and a bond stretched. A form with less symmetry is taken only if it's lower by about 0.03 eV. In r²SCAN, a dopant whose valence differs from the replaced atom's began with a moment, and unless one is given lost it, or was lower without it. A hybrid's own relaxation, which wasn't run, might trap a carrier that this leaves free.", "site": "O site, beside 4 Zn", "point_group": "3m", "keeps_the_site's_symmetry": true, "dopant's_move_ang": 0.14, "bonds_ang": ["Zn 2.545", "Zn 2.545", "Zn 2.545", "Zn 2.625"], "the_replaced_atom's_bonds_ang": ["Zn 1.971", "Zn 1.971", "Zn 1.971", "Zn 1.978"], "atoms_near_the_dopant_ang": ["I 0.000 0.000 0.000", "Zn -2.023 -1.168 1.011", "Zn 0.000 2.336 1.011", "Zn 2.023 -1.168 1.011", "Zn 0.000 0.000 -2.625", "O -1.684 -0.972 -2.614", "O 0.000 1.945 -2.614", "O 1.684 -0.972 -2.614", "O 1.644 2.842 0.130", "O -1.639 -2.845 0.130", "O 3.283 0.003 0.130", "O 1.639 -2.845 0.130", "O -3.283 0.003 0.130", "O -1.644 2.842 0.130", "Zn 0.000 0.000 3.397", "O -1.656 -0.956 2.895", "O 0.000 1.912 2.895", "O 1.656 -0.956 2.895", "Zn 1.599 2.795 -1.854", "Zn -1.621 -2.782 -1.854", "Zn 3.220 -0.013 -1.854", "Zn 1.621 -2.782 -1.854", "Zn -3.220 -0.013 -1.854", "Zn -1.599 2.795 -1.854", "Zn 3.243 1.872 0.750", "Zn 0.000 -3.744 0.750", "Zn -3.243 1.872 0.750"]}, "lattice_strain": {"method": "r²SCAN in VASP 6.6.1 (our patched build): the doped cell's stress, less the undoped cell's and corrected for the plane waves' cutoff and the forces left on its atoms, over the host's stiffness. This is the strain that would free the cell, to first order, averaged over the dopant's orientations. It includes the free carriers' own effect. The bands below are at the undoped lattice, and the gap's further change is the undoped host's under this strain, in r²SCAN.", "known_error": "Against measured lattices, for 17 dopants in Si, Ge, diamond, GaAs, GaSb and two oxides, the median error in the strain over the dopants' density was 0.25 Å³, or 9%, with every sign right, which passed our check. In those oxides, Nb's in SrTiO₃ was 1% too large, and Sn's in In₂O₃ 37% too small. It has no layered host.", "mean_linear_strain_percent": 0.945, "by_axis_percent": {"across c": 0.904, "along c": 1.026}, "linear_strain_over_the_dopants'_density_ang3": 8.03, "gap's_further_change_eV": -0.044}, "bands": {"method": "Each method is a self-consistent run in VASP 6.6.1 (our patched build) on the structure above, with a Gaussian smearing of 0.08 eV and no spin–orbit coupling. Our own script unfolds its orbitals by projecting them on the host's Bloch states. A doped cell's band edge is where most of the weight of the host's edge state has gone, so the dopant's own states may lie in the gap beyond it. Where the dopant splits degenerate states, an edge or valley is the mean of those that fold onto one k-point of the cell. Changes are from the same cell with no dopant, and an edge's own shift is against the mean potential at the cores of the host's atoms beyond the dopant's neighbours. A share on an atom is that of the weight within all the atoms' spheres. Carriers count as free where over half of their orbital (or 35%, if that gives a whole number of them) lies on the host's few states nearest the edge, or nearly all on its nearest dozen, and the edge itself holds some. Two filled orbitals that share one such state evenly count as one. The plane waves reach 430 eV, with the PAW files I_GW, O_GW and Zn_GW. The undoped host's Fermi surface for that many carriers comes from fine k-meshes of its primitive cell, in the same method, at 0 K, and gives the rigid bands' values. The unfolded band's shift and slope at one pair of k-points then give the values with the dopant, and those with the same carriers in a uniform background in its place. Those points lie away from the array's Bragg planes, on HSE06's surface for the nearest of 0.5, 1, 2 or 3 carriers in the cell. An ordered array also slows an orbital just by mixing in the host's states that it folds nearby, as a random alloy wouldn't. So the slope is divided by that which the same mixture of up to 14 of the nearest would have in the rigid bands. The Fermi level and the edges keep the array's repulsion between those states, except among nearly level ones, whose mean is taken. The optical mass is ne²/ε₀ωp², with ωp unscreened, so a measured plasma edge lies lower by about √ε∞. It has no enhancement by phonons. None of these functionals has the carriers' dynamical screening, which narrows a real doped crystal's gap, and only the hybrid has part of their exchange. The absorption edge is the lowest vertical transition that the carriers don't block, whether or not it's allowed, with no excitons or band tails. The band that holds no carriers is taken to shift as its edge does. The array folds host states near the conduction edge onto each other, and the dopant's self-consistent potential mixes them. The scattering potential is the root-mean-square matrix element between those that first become nearly level, about 1.05 eV from the edge and 0.60 Å⁻¹ apart, times the cell's volume. Where a second band is nearly level at the same wavevector, the mean includes the element with it too, which may be zero by symmetry. In the Born approximation the rate of scattering between them goes as its square. It isn't a mobility, and says nothing of scattering between other states. It's left out where the dopant mixes them strongly with further levels.", "known_error": "The masses missed our check against measured plasma energies: for 10 pairs of host and dopant, HSE06's median error was 32%, and the meta-GGAs' 19 to 34%. In HSE06, Mo in In₂O₃ got no mass, and counts as a miss. P in Ge was within 1%, Sn in In₂O₃ about 10% too light, C in GaAs 45% too heavy, and Nb in SrTiO₃ 65% too light. Two labs' masses for Al in ZnO themselves differ by a factor of 1.8. The rise of the absorption edge, or of the Fermi level over the valence edge, missed our check: for 10 donors in oxides and GaN, HSE06's was always above the measured one, by a median of 0.24 eV, or 82%, and the meta-GGAs' by 0.23 to 0.29 eV. It had the right order in 39 of the 41 pairs of one lab's samples that differ by over 0.05 eV. The gap's narrowing by carriers missed our check: for Si in β-Ga₂O₃ and Zn in GaAs, HSE06 gave only about 12% of that inferred from measurements, and the meta-GGAs about 5%. In our tests on F in ZnO and Al in Si, a cutoff of 620 eV with finer grids moved the meta-GGAs' change of gap, Fermi level and mass by at most 1%. For Al in 54 atoms of Si, a finer k-mesh moved HSE06's by 3%, 1% and under 1%. The array's shape matters. For 147 dopants in two shapes of cell, scaled to one concentration, r²SCAN's change of gap differed by a median of 0.012 eV (28% of it), and for one in ten by over 0.04 eV, or more than its own size. Between two shapes of cell, for 120 donors and acceptors in r²SCAN, the dopant's effect on the Fermi level differed by a median of 0.006 eV (2% of its depth), and for one in ten by over 0.04 eV (9%). Its effect on the mass differed by under 4% of the mass for nine in ten.", "HSE06, a screened hybrid": {"k_mesh": "2×2×2, shifted off Γ", "spin": "It was run without spin.", "outcome": "Each dopant gives 1 free electron to the host's conduction band, or 1.2×10²¹ cm⁻³.", "undoped_gap_eV": 2.514, "gap_change_eV": -0.151, "conduction_edge": {"shift_eV": -0.094, "weight_kept_percent": 95, "on_the_dopant_percent": 1.3}, "valence_edge": {"shift_eV": 0.057, "weight_kept_percent": 81, "on_the_dopant_percent": 8.5, "split_between": [{"shift_eV": -0.215, "weight_percent": 8}, {"shift_eV": 0.057, "weight_percent": 80}]}, "free_electrons": {"with_the_dopant": {"fermi_level_above_the_conduction_edge_eV": 1.204, "fermi_level_above_the_valence_edge_eV": 3.567, "absorption_edge's_rise_eV": 1.194, "optical_mass_in_electron_masses": 0.434, "unscreened_plasma_energy_eV": 1.93}, "undoped_in_a_uniform_background": {"gap_change_eV": -0.136, "fermi_level_above_the_conduction_edge_eV": 1.214, "absorption_edge's_rise_eV": 1.219, "optical_mass_in_electron_masses": 0.437, "unscreened_plasma_energy_eV": 1.93}, "undoped_with_rigid_bands": {"fermi_level_above_the_conduction_edge_eV": 1.175, "absorption_edge's_rise_eV": 1.316, "optical_mass_in_electron_masses": 0.447, "optical_mass_by_axis": {"across c": 0.453, "along c": 0.435}, "unscreened_plasma_energy_eV": 1.9, "states_at_the_fermi_level_per_eV_cm3": 1.9e+21}}, "band_at_the_fermi_surface": {"slope_over_the_undoped_band's": 1.03, "with_only_the_seven_nearest_put_down_to_the_array": 1.02, "with_the_array's_own_slowing": 1.0, "weight_kept_percent": 93, "on_the_dopant_percent": 1.7, "mostly_in_its_shell": "p", "on_the_replaced_atom_when_undoped_percent": 1.5}, "scattering_potential_for_electrons_eV_ang3": 98.0}, "r²SCAN, a meta-GGA": {"k_mesh": "4×4×4, shifted off Γ", "spin": "It was run without spin.", "outcome": "Each dopant gives 1 free electron to the host's conduction band, or 1.2×10²¹ cm⁻³.", "undoped_gap_eV": 1.232, "gap_change_eV": 0.007, "conduction_edge": {"shift_eV": 0.031, "weight_kept_percent": 95, "on_the_dopant_percent": 1.2}, "valence_edge": {"shift_eV": 0.024, "weight_kept_percent": 89, "on_the_dopant_percent": 2.4}, "free_electrons": {"with_the_dopant": {"fermi_level_above_the_conduction_edge_eV": 1.209, "fermi_level_above_the_valence_edge_eV": 2.449, "absorption_edge's_rise_eV": 1.35, "optical_mass_in_electron_masses": 0.467, "unscreened_plasma_energy_eV": 1.86}, "undoped_in_a_uniform_background": {"gap_change_eV": -0.025, "fermi_level_above_the_conduction_edge_eV": 1.222, "absorption_edge's_rise_eV": 1.332, "optical_mass_in_electron_masses": 0.469, "unscreened_plasma_energy_eV": 1.86}, "undoped_with_rigid_bands": {"fermi_level_above_the_conduction_edge_eV": 1.216, "absorption_edge's_rise_eV": 1.35, "optical_mass_in_electron_masses": 0.47, "optical_mass_by_axis": {"across c": 0.477, "along c": 0.457}, "unscreened_plasma_energy_eV": 1.86, "states_at_the_fermi_level_per_eV_cm3": 2e+21}, "rigid_bands'_change_with_spin_orbit_coupling": {"fermi_level's_depth_eV": 0.001, "optical_mass_percent": 0}}, "band_at_the_fermi_surface": {"slope_over_the_undoped_band's": 1.01, "with_only_the_seven_nearest_put_down_to_the_array": 1.0, "with_the_array's_own_slowing": 0.98, "weight_kept_percent": 93, "on_the_dopant_percent": 1.6, "mostly_in_its_shell": "p", "on_the_replaced_atom_when_undoped_percent": 1.6}, "scattering_potential_for_electrons_eV_ang3": 77.0}, "TASK, a meta-GGA made for band gaps": {"k_mesh": "4×4×4, shifted off Γ", "spin": "It was run without spin.", "outcome": "Each dopant gives 1 free electron to the host's conduction band, or 1.2×10²¹ cm⁻³.", "undoped_gap_eV": 2.069, "gap_change_eV": -0.058, "conduction_edge": {"shift_eV": -0.031, "weight_kept_percent": 95, "on_the_dopant_percent": 1.1}, "valence_edge": {"shift_eV": 0.027, "weight_kept_percent": 90, "on_the_dopant_percent": 1.8}, "free_electrons": {"with_the_dopant": {"fermi_level_above_the_conduction_edge_eV": 1.135, "fermi_level_above_the_valence_edge_eV": 3.145, "absorption_edge's_rise_eV": 1.215, "optical_mass_in_electron_masses": 0.456, "unscreened_plasma_energy_eV": 1.89}, "undoped_in_a_uniform_background": {"gap_change_eV": -0.068, "fermi_level_above_the_conduction_edge_eV": 1.15, "absorption_edge's_rise_eV": 1.22, "optical_mass_in_electron_masses": 0.458, "unscreened_plasma_energy_eV": 1.88}, "undoped_with_rigid_bands": {"fermi_level_above_the_conduction_edge_eV": 1.139, "absorption_edge's_rise_eV": 1.277, "optical_mass_in_electron_masses": 0.46, "optical_mass_by_axis": {"across c": 0.467, "along c": 0.446}, "unscreened_plasma_energy_eV": 1.88, "states_at_the_fermi_level_per_eV_cm3": 2e+21}}, "band_at_the_fermi_surface": {"slope_over_the_undoped_band's": 1.01, "with_only_the_seven_nearest_put_down_to_the_array": 1.0, "with_the_array's_own_slowing": 0.97, "weight_kept_percent": 92, "on_the_dopant_percent": 1.5, "mostly_in_its_shell": "p", "on_the_replaced_atom_when_undoped_percent": 1.5}, "scattering_potential_for_electrons_eV_ang3": 100.0}, "LAK, a meta-GGA made for gaps and bonding": {"k_mesh": "4×4×4, shifted off Γ", "spin": "It was run without spin.", "outcome": "Each dopant gives 1 free electron to the host's conduction band, or 1.2×10²¹ cm⁻³.", "undoped_gap_eV": 1.465, "gap_change_eV": 0.024, "conduction_edge": {"shift_eV": 0.046, "weight_kept_percent": 95, "on_the_dopant_percent": 1.2}, "valence_edge": {"shift_eV": 0.022, "weight_kept_percent": 89, "on_the_dopant_percent": 2.1}, "free_electrons": {"with_the_dopant": {"fermi_level_above_the_conduction_edge_eV": 1.171, "fermi_level_above_the_valence_edge_eV": 2.659, "absorption_edge's_rise_eV": 1.328, "optical_mass_in_electron_masses": 0.466, "unscreened_plasma_energy_eV": 1.86}, "undoped_in_a_uniform_background": {"gap_change_eV": -0.009, "fermi_level_above_the_conduction_edge_eV": 1.185, "absorption_edge's_rise_eV": 1.309, "optical_mass_in_electron_masses": 0.469, "unscreened_plasma_energy_eV": 1.86}, "undoped_with_rigid_bands": {"fermi_level_above_the_conduction_edge_eV": 1.181, "absorption_edge's_rise_eV": 1.315, "optical_mass_in_electron_masses": 0.469, "optical_mass_by_axis": {"across c": 0.475, "along c": 0.458}, "unscreened_plasma_energy_eV": 1.86, "states_at_the_fermi_level_per_eV_cm3": 2e+21}}, "band_at_the_fermi_surface": {"slope_over_the_undoped_band's": 1.01, "with_only_the_seven_nearest_put_down_to_the_array": 1.0, "with_the_array's_own_slowing": 0.98, "weight_kept_percent": 93, "on_the_dopant_percent": 1.6, "mostly_in_its_shell": "p", "on_the_replaced_atom_when_undoped_percent": 1.5}, "scattering_potential_for_electrons_eV_ang3": 81.0}, "agreement": "The methods agree on the number of free carriers. At the undoped lattice the gap narrows in HSE06 and TASK, and changes by no more than 0.01 eV in r²SCAN, and widens in LAK. Against the rigid bands', the optical mass changes by no more than 8% in HSE06, r²SCAN, TASK and LAK."}, "run_times": ["PBEsol relaxation of a doped cell in VASP, 6 runs (72 atoms): 659 to 1,255 s each on 8 vCPUs (AMD EPYC, Intel Xeon).", "r²SCAN relaxation of a doped cell in VASP, 2 runs (72 atoms): 1,349 to 6,005 s each on 32 vCPUs (AMD EPYC).", "r²SCAN bands of the doped cell in VASP (72 atoms): 775 s on 32 vCPUs (AMD EPYC).", "r²SCAN stress of the doped cell in VASP (72 atoms): 1,512 s on 16 vCPUs (Intel Xeon).", "r²SCAN stress of the undoped cell in VASP (72 atoms): 1,327 s on 16 vCPUs (AMD EPYC).", "r²SCAN bands of the undoped cell in VASP (72 atoms): 397 s on 32 vCPUs (AMD EPYC).", "r²SCAN bands of the undoped cell with carriers in a uniform background in VASP (72 atoms): 631 s on 32 vCPUs (AMD EPYC).", "TASK bands of the doped cell in VASP (72 atoms): 913 s on 32 vCPUs (Intel Xeon).", "TASK bands of the undoped cell in VASP (72 atoms): 701 s on 32 vCPUs (AMD EPYC).", "TASK bands of the undoped cell with carriers in a uniform background in VASP (72 atoms): 795 s on 32 vCPUs (AMD EPYC).", "LAK bands of the doped cell in VASP (72 atoms): 711 s on 32 vCPUs (AMD EPYC).", "LAK bands of the undoped cell in VASP (72 atoms): 556 s on 32 vCPUs (AMD EPYC).", "LAK bands of the undoped cell with carriers in a uniform background in VASP (72 atoms): 616 s on 32 vCPUs (AMD EPYC).", "HSE06 bands of the doped cell in VASP (72 atoms): 4,597 s on 32 vCPUs (AMD EPYC).", "HSE06 bands of the undoped cell in VASP (72 atoms): 3,887 s on 32 vCPUs (Intel Xeon).", "HSE06 bands of the undoped cell with carriers in a uniform background in VASP (72 atoms): 5,022 s on 32 vCPUs (AMD EPYC)."]}